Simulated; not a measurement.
{"formula": "Ca2Co2Ir3B4", "space_group": "Fmmm", "property": "Bader charges", "method": {"name": "r²SCAN, with Bader's analysis of the density", "program": "our DFT code", "known_error": "In our tests on over 100 crystals, our DFT code's and VASP's mean charges of an element differed by 0.01 e in the median, and by about 0.3 e at most, in perchlorates, where our DFT code's match a calculation with all the electrons."}, "notes": ["Sites are numbered by element in the order of the structure's list, and are given only where an element's atoms differ by 0.05 e or more.", "A Bader charge is not an oxidation state: in a salt it's usually smaller, and in an alloy it also counts how the atoms share the space.", "Our own script averages the atoms' charges, and gives any maximum of the density on a bond between two like atoms of a non-metal or metalloid to those atoms.", "Electrons between the atoms, as in an electride, count as an atom's unless the density has a maximum there.", "The values leave out spin–orbit coupling.", "The remaining notes are on the crystal's structure and ground state.", "r²SCAN puts the magnetic metals Cr, Fe and Co too low in energy beside many of their compounds, so one that has been made can seem unstable, most of all where that element is among its competing phases."], "structure": {"cell": {"a": 5.339, "b": 9.767, "c": 10.794}, "sites": [["Ca", "8i", 0, 0, 0.3548], ["Co", "8f", 0.25, 0.25, 0.25], ["Ir", "4a", 0, 0, 0], ["Ir", "8e", 0.25, 0.25, 0], ["B", "16m", 0, 0.1626, 0.1379]], "relaxed_in": "r²SCAN", "starting_structure": "a calculated one from the Open Quantum Materials Database"}, "values": {"mean_charges_e": {"Ca": 1.41, "Co": -0.09, "Ir": -0.6, "B": -0.21}, "charges_of_unlike_sites_e": {"Ir1": -0.74, "Ir2": -0.53}, "mean_basin_volumes_Å3": {"Ca": 12.3, "Co": 12.3, "Ir": 18.4, "B": 9.1}}, "ground_state": {"method": "r²SCAN", "program": "our DFT code", "energy_above_hull_meV_per_atom": 98, "magnetic_order": "none"}, "run_times": {"this_property": ["Our DFT code, r²SCAN single point with Bader charges (11 atoms, 9×9×9 k-mesh): 17 s on 16 vCPUs (AMD EPYC)."]}}